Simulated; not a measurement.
{"formula": "RbHgI3·H2O", "space_group": "Cc", "property": "orbital make-up of the electronic states", "method": {"name": "r²SCAN+rVV10, with Löwdin's projections of the states", "program": "our DFT code", "known_error": "In our tests on 61 crystals, our DFT code and VASP agreed within 0.05 eV on a centre and 1 point on a share nine times in ten, but another choice of orbitals often changes a share by 10 to 60% of itself, and typically moves a centre by 0.1 eV, or by 0.3 for an early metal's d and 0.7 for a metal's p."}, "notes": ["Our DFT code projects the states on free atoms' orbitals, made orthogonal by Löwdin's method, and our own script averages over energy, so counts and shares are approximate.", "A shell's centre is the mean energy of the middle 80% of its filled states, over all its element's atoms, and its marks are the means around their 10% and 90% points. Its count includes its share of the bonds, so a formally empty shell has one too.", "What a shell has below the lowest energy that is counted, as in the 2s bands of N, O and F, is left out, so its count can be short.", "Energies are from the valence-band top, and states are counted down to −12 eV, or −17 for Rb 4p and Hg 5d. A shell may have gaps between its marks, so its centre is a mean and needn't be a level. Weight in a distant band can pull a mark far out, and the centre too.", "The shares of the highest filled and the lowest empty state are means over any states that are degenerate with them. Those within 0.3 eV can differ, since a flatter band nearby can outweigh that state.", "These states are calculated without spin–orbit coupling, which would split Hg 5d, I 5p and Rb 4p.", "The remaining notes are on the crystal's structure and ground state.", "The gap in r²SCAN+rVV10 is typically 20 to 30% too narrow, by our tests.", "With spin–orbit coupling a gap in r²SCAN+rVV10 is usually too narrow, so it needn't be nearer the real one than the gap without."], "caution": "Some of these results are doubtful; see the notes after them.", "values": {"filled_shells": {"Rb 4p": {"electrons_per_atom": 6.0, "centre_eV": -9.64, "lower_mark_eV": -9.7, "upper_mark_eV": -9.6}, "Hg 5d": {"electrons_per_atom": 10.0, "centre_eV": -6.03, "lower_mark_eV": -6.2, "upper_mark_eV": -5.3}, "O 2p": {"electrons_per_atom": 5.0, "centre_eV": -4.71, "lower_mark_eV": -8.1, "upper_mark_eV": -2.4}, "H 1s": {"electrons_per_atom": 0.4, "centre_eV": -7.6, "lower_mark_eV": -8.1, "upper_mark_eV": -4.3}, "I 5p": {"electrons_per_atom": 5.5, "centre_eV": -1.18, "lower_mark_eV": -3.3, "upper_mark_eV": -0.3}}, "shares_within_0.3_eV_of_the_valence_band_top_percent": {"I 5p": 94, "Hg 5d": 4, "O 2p": 1, "the rest": 1}, "shares_within_0.3_eV_of_the_conduction_band_bottom_percent": {"I 5p": 40, "the rest": 60}, "shares_of_the_highest_filled_state_percent": {"I 5p": 93, "Hg 5d": 4, "the rest": 2}, "shares_of_the_lowest_empty_state_percent": {"I 5p": 36, "the rest": 63}}, "structure": {"cell": {"a": 10.991, "b": 9.649, "c": 8.811, "beta": 89.38}, "sites": [["Rb", "4a", 0, 0.1126, 0], ["Hg", "4a", 0.1262, 0.4656, 0.3196], ["O", "4a", 0.5045, 0.3573, 0.1764], ["H", "4a", 0.0771, 0.1875, 0.6371], ["H", "4a", 0.4393, 0.297, 0.144], ["I", "4a", 0.205, 0.1944, 0.3338], ["I", "4a", 0.2893, 0.3178, 0.8366], ["I", "4a", 0.459, 0.0061, 0.5756]], "relaxed_in": "r²SCAN+rVV10", "starting_structure": "a calculated one from the Open Quantum Materials Database"}, "ground_state": {"method": "r²SCAN+rVV10", "program": "our DFT code", "energy_above_hull_meV_per_atom": 0, "magnetic_order": "none"}, "notes_on_the_results": {"notes": ["The highest energy at which Rb 4p holds most of the states is −9.57 eV, and the next band begins 1.45 eV above that.", "The rest of the states lies in shells that aren't named, such as most elements' outer s, or in no orbital, as between the atoms. At the conduction-band bottom it is so large that the named shells are a poor description. Most metals' empty p shells aren't projected on, so their neighbours' counts and shares take in part of that weight."]}, "run_times": {"this_property": ["Our DFT code, r²SCAN+rVV10 single point with density of states (16 atoms, 48 k-points, 448-point k-mesh for the density of states): 2.1 min on 16 vCPUs (Intel Xeon)."]}}